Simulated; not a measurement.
{"formula": "TmCuGe", "space_group": "P6_3/mmc", "property": "Seebeck coefficient against doping and temperature", "of": {"carriers": "electrons"}, "method": {"name": "Boltzmann equation at a constant relaxation time, on r²SCAN's bands with spin–orbit coupling", "program": "VASP 6.6.1 and BoltzTraP2 26.3.1", "known_error": "In our tests on six undoped semimetals at 300 K, it had the wrong sign in four, and missed the measured coefficients by 9 to 177 μV/K. In later tests with our DFT code on ScAs and WSi₂, whose bands overlap by over 1 eV, it had the right signs, and missed their small coefficients by up to 7 μV/K. Our only test on a doped crystal whose bands overlap by over 0.1 eV in r²SCAN was Cu₃SbSe₄, which is really a semiconductor, and there it missed measured coefficients by up to 340 μV/K."}, "notes": ["The bands are VASP's, with its own PAW files, since our DFT code can't give spin–orbit coupling with the PAW files that we made to hold 4f in the core. So their gap without the coupling can differ from the ground state's.", "Each mass is that of one parabolic band with as many electrons and the same conductivity or Seebeck coefficient. Those are of the electrons alone, and count the undoped crystal's own among them.", "The values without an axis are for grains of all orientations side by side.", "While one sign of carrier conducts, the coefficient depends on how the relaxation time changes with energy, and not on its length. The second set of values has scattering in proportion to the density of states, which in doped crystals missed measurements by more, nearly always falling short, and sometimes had the wrong sign. Among undoped semimetals it had the measured sign in CoSi, NbP, NbAs, TaAs and ScAs, but on r²SCAN's bands not in Fe₂VAl.", "Doping only moves the Fermi level in the static crystal's bands, which is crude at 10²¹ per cm³. Phonon drag and polarons are left out, and whether the crystal can be so doped or so heated isn't calculated.", "The remaining notes are on the crystal's structure and ground state.", "A real form can lie above another if it is made at high pressure or temperature. DFT can also misrank two forms, as r²SCAN puts rutile above anatase, and hcp Co above bcc.", "Tm is calculated as trivalent, with its 4f electrons held in the core, so their moment and levels are left out. Its PAW file is pslibrary's, regenerated with an added f projector that was set by agreement with VASP."], "caution": "Some of these results are doubtful; see the notes after them.", "structure": {"cell": {"a": 4.153, "c": 7.331}, "sites": [["Tm", "2a", 0, 0, 0], ["Cu", "2c", "1/3", "2/3", 0.25], ["Ge", "2d", "1/3", "2/3", 0.75]], "relaxed_in": "r²SCAN", "starting_structure": "a calculated one from the Materials Project"}, "values": {"net_doping_per_cm3": [1e+18, 1e+19, 1e+20, 1e+21], "seebeck_coefficient_microvolt_per_K": {"300 K": [-12, -12, -12, -13], "600 K": [-24, -24, -24, -28], "900 K": [-32, -32, -33, -38]}, "seebeck_coefficient_with_scattering_by_density_of_states_microvolt_per_K": {"300 K": [25, 25, 25, 17], "600 K": [34, 34, 35, 33], "900 K": [37, 37, 37, 38]}, "seebeck_coefficient_by_axis_microvolt_per_K": {"a": {"300 K": [-14, -14, -14, -13], "600 K": [-25, -25, -25, -24], "900 K": [-31, -31, -31, -32]}, "c": {"300 K": [-2, -3, -4, -19], "600 K": [-17, -17, -20, -47], "900 K": [-35, -35, -38, -66]}}, "conductivity_over_relaxation_time_1e18_per_ohm_m_s": {"300 K": [180, 180, 180, 200], "600 K": [180, 180, 180, 200], "900 K": [180, 180, 180, 200]}, "conductivity_over_relaxation_time_by_axis_1e18_per_ohm_m_s": {"a": {"300 K": [230, 230, 230, 260], "600 K": [220, 220, 230, 250], "900 K": [220, 220, 220, 240]}, "c": {"300 K": [78, 78, 78, 83], "600 K": [84, 85, 85, 94], "900 K": [96, 96, 96, 110]}}, "undoped_seebeck_coefficient_microvolt_per_K": {"300 K": -12, "600 K": -24, "900 K": -32}, "undoped_seebeck_coefficient_with_scattering_by_density_of_states_microvolt_per_K": {"300 K": 25, "600 K": 34, "900 K": 37}, "undoped_seebeck_coefficient_by_axis_microvolt_per_K": {"a": {"300 K": -14, "600 K": -25, "900 K": -31}, "c": {"300 K": -2, "600 K": -17, "900 K": -35}}, "undoped_conductivity_over_relaxation_time_1e18_per_ohm_m_s": {"300 K": 180, "600 K": 180, "900 K": 180}, "undoped_conductivity_over_relaxation_time_by_axis_1e18_per_ohm_m_s": {"a": {"300 K": 230, "600 K": 220, "900 K": 220}, "c": {"300 K": 78, "600 K": 84, "900 K": 96}}, "undoped_carriers_of_each_sign_per_cm3": {"300 K": 1.1e+21, "600 K": 1.2e+21, "900 K": 1.3e+21}, "fermi_level_above_the_conduction_band_bottom_eV": {"300 K": [0.25, 0.25, 0.26, 0.31], "600 K": [0.24, 0.24, 0.25, 0.3], "900 K": [0.22, 0.22, 0.23, 0.28]}, "conductivity_mass_in_electron_masses": {"300 K": [0.38, 0.38, 0.39, 0.49], "600 K": [0.42, 0.43, 0.43, 0.51], "900 K": [0.48, 0.48, 0.49, 0.55]}, "seebeck_mass_in_electron_masses": {"300 K": [1.4, 1.5, 1.5, 1.7], "600 K": [1.6, 1.6, 1.6, 1.9], "900 K": [1.8, 1.8, 1.8, 2.0]}, "highest_power_factor_over_relaxation_time_1e10_W_per_m_K2_s": {"300 K": 3.6, "600 K": 15, "900 K": 29}, "doping_at_that_power_factor_per_cm3": {"300 K": 1e+21, "600 K": 1e+21, "900 K": 1e+21}, "seebeck_coefficient_at_that_power_factor_microvolt_per_K": {"300 K": -13, "600 K": -28, "900 K": -38}, "overlap_of_these_bands_eV": 1.4}, "ground_state": {"method": "r²SCAN", "program": "our DFT code", "energy_above_hull_meV_per_atom": 12, "magnetic_order_without_4f_moments": "none"}, "notes_on_the_results": {"notes": ["The undoped crystal's own electrons and holes change the coefficient by 10 μV/K or more up to 10²¹ per cm³ at 300 K, up to 10²¹ at 600 K and up to 10²¹ at 900 K, and the second set's often at heavier doping and lower temperature too. Those values hang on the overlap, and on giving electrons and holes the same relaxation time. r²SCAN can close a real gap. In our DFT code and without spin–orbit coupling, HSE06 gives these bands no gap.", "The bands have an overlap of 1.40 eV, against an overlap of 1.41 eV without spin–orbit coupling. A narrow gap or an overlap can change much with the method, and these results with it. The 4f electrons of Tm are held in the core. That leaves out their moments, which would scatter the carriers, and their levels, which may lie in the gap and trap them.", "Within 0.3 eV of their bottom, the conduction bands have minima at M (3 valleys). Valleys with a barrier of under 15 meV between them count as one.", "BoltzTraP2 interpolated the bands from 711 k-points that symmetry leaves distinct, and misses further points in and around the overlap by about 5 meV.", "If the real crystal has a gap, even HSE06 may leave it too narrow or closed, since the structure was relaxed without one, which can move the bonds that set it.", "The undoped values hang on the overlap, and the coefficient above all on the assumption that electrons and holes have the same relaxation time. At 300, 600 and 900 K the two sets disagree even in its sign, so the bands alone don't settle it.", "The highest power factor is sought among the dopings of 10¹⁷ to 10²¹ per cm³ that give the coefficient the carriers' own sign, and leave the Fermi level within 0.5 eV of the overlap. At 300, 600 and 900 K it is still rising at one of those limits. At 300, 600 and 900 K its coefficient is under 100 μV/K in size, so the carriers' own conduction of heat would leave a poor thermoelectric.", "The remaining notes are on the crystal's structure and ground state.", "The crystal lies 12 meV per atom above another structure of this formula, one built by analogy with a form of ErCuGe, in space group P6_3mc."]}, "run_times": {"this_property": ["VASP, r²SCAN single point, 2 runs (6 atoms): 29 s (75 k-points, light settings) and 1.8 min (600 k-points) on 4 vCPUs (AMD EPYC).", "VASP, r²SCAN single point with band energies (6 atoms, 600 k-points, bands at 108 k-points): 1.9 min on 16 vCPUs (AMD EPYC).", "VASP, r²SCAN+SOC single point with band energies, 4 runs (6 atoms, 600 k-points): from 10 min (bands at 36 k-points) to 30 min (bands at 214 k-points) on 16 vCPUs (AMD EPYC), summing to 90 min.", "BoltzTraP2, band interpolation and Boltzmann transport (6 atoms, 11 bands, 711 irreducible k-points): 40 s on 4 vCPUs (AMD EPYC).", "BoltzTraP2, band interpolation and search for valleys (6 atoms, 11 bands, 711 irreducible k-points): 36 s on 4 vCPUs (AMD EPYC).", "Together these used 25 vCPU-hours."]}}